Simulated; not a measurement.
{"material": "amorphous B₅₈Si₂₀Al₁₆P₆ oxide", "family": "silicate glasses and oxynitrides", "design": {"base": "B", "second": "Si", "second_percent": 20, "third": "Al", "third_percent": 16, "fourth": "P", "fourth_percent": 6, "nitrogen": 0}, "nominal_atomic_percent": {"Al": 6.02, "B": 21.8, "O": 62.41, "P": 2.26, "Si": 7.52}, "method": "One cell of this glass, which learned potentials quenched from the melt and DFT then relaxed. One cell's values scatter about the glass's. Springs kept the hot anions from pairing. So fast a quench leaves more disorder than a real glass has, and the composition may really crystallise or unmix. VASP then calculated the cells in r²SCAN+rVV10 at one k-point, without spin. A cell counts as relaxed if no force is over 0.15 eV/Å. A learned potential proposes how the ions follow a strain or a field, and directions in which it slides are pinned. That can leave one cell's modulus a fifth too high. The moduli are Voigt's averages, an upper bound. Neighbours are counted within 1.32 times the cation's usual distance to its three nearest anions, and their means are over the cations. The mean bond length averages each kind of bond's median. The formation energy is from the elements' crystals and molecules, whose runs had their own cutoff and k-meshes, with no correction. The electrons' responses are plain r²SCAN's. The spectrum is of independent electrons on a finer mesh, with the empty bands raised by HSE06's shift. Tauc's line is fitted where α is 30,000 to 200,000 per cm, and no gap is given where it ends well below the cells' lowest transitions. The index is at 633 nm, from ε∞ in a finite field, with that spectrum's dispersion.", "check_against_measurements": {"summary": "Against measurements on dense films and bulk glasses of oxides and oxynitrides, this method's mean error, and its root-mean-square error in a change, were: density 1% low and 5% (45 cases); Young's modulus 18% low and 21% (29 cases); index 1% high and 3% (34 cases); dielectric constant κ 3% low and 37% (76 cases); Tauc gap 13% low and 23% (31 cases, and 1 with no value). Over amorphous materials of all sorts, they were 1% high and 2% for 50 bond lengths, and 1% high and 13% for 53 coordination numbers. No formation energy or thermal conductivity was compared.", "properties": {"density": {"bar": "met", "least_change_taken_as_resolved": "12%"}, "Young's modulus": {"bar": "missed, with an error in a change of 21% (23% among films), against a bar of 11% and 64% for predicting no change", "least_change_taken_as_resolved": "26%"}, "refractive index": {"bar": "missed, with an error in a change of 4.1% among films, against a bar of 3.5% and 19% for predicting no change", "least_change_taken_as_resolved": "7%"}, "dielectric constant κ": {"bar": "missed, with an error in a change of 37% (45% among films), against a bar of 15% and 90% for predicting no change", "least_change_taken_as_resolved": "57%"}, "Tauc gap": {"bar": "missed, with an error in a change of 23%, against a bar of 9% and 39% for predicting no change", "least_change_taken_as_resolved": "26%"}, "mean bond length": {"bar": "missed, with an error in a change of 2.7% among films, against a bar of 2% and 22% for predicting no change", "least_change_taken_as_resolved": "4%"}, "mean coordination number": {"bar": "missed, with an error in a change of 13% (15% among films), against a bar of 10% and 69% for predicting no change", "least_change_taken_as_resolved": "17%"}}}, "atoms_in_the_cell": {"Al": 6, "B": 21, "O": 62, "P": 3, "Si": 7}, "density_g_per_cm3": 2.068, "youngs_modulus_gpa": 50.392, "mean_coordination": 3.459, "mean_bond_length_angstrom": 1.506, "formation_energy_ev_per_atom": -2.684, "static_dielectric_constant": 3.876, "refractive_index": 1.476, "tauc_gap_ev": 7.629, "bulk_modulus_gpa": 29.913, "shear_modulus_gpa": 20.666, "electronic_dielectric_constant": 2.155, "hse06_gap_between_levels_at_gamma_ev": 6.397, "failures": [], "structure_from_the_learned_potential": {"cubic_cell_side_angstrom": 10.948, "positions_angstrom": {"Al": [[4.106, 0.81, 1.361], [2.431, 2.623, 6.211], [7.018, 8.474, 9.042], [3.227, 7.551, 4.08], [0.13, 9.385, 0.014], [4.981, 4.23, 10.603]], "B": [[4.063, 0.324, 6.326], [5.969, 1.153, 3.334], [7.785, 3.739, 5.29], [8.521, 8.535, 0.486], [6.203, 0.162, 10.248], [1.1, 8.212, 8.793], [1.425, 5.1, 4.821], [1.487, 4.868, 7.249], [7.086, 2.456, 10.535], [5.798, 7.72, 2.805], [5.518, 4.524, 5.039], [9.255, 8.007, 7.138], [9.507, 10.668, 4.088], [10.729, 1.157, 10.362], [2.64, 3.182, 0.861], [8.129, 2.029, 6.909], [4.712, 7.321, 8.269], [0.322, 0.953, 3.433], [3.311, 4.665, 4.193], [6.378, 0.747, 5.816], [10.193, 10.158, 6.409]], "O": [[8.45, 8.435, 8.102], [0.848, 9.631, 1.58], [3.865, 6.226, 8.076], [7.165, 1.204, 10.096], [3.452, 4.12, 0.43], [8.294, 3.235, 10.129], [6.486, 9.989, 9.571], [10.109, 10.944, 5.284], [9.34, 2.088, 7.484], [9.07, 5.422, 9.141], [7.552, 3.224, 6.515], [2.661, 4.055, 7.412], [10.339, 10.876, 10.496], [1.507, 0.251, 3.407], [0.234, 4.844, 4.179], [6.159, 3.101, 0.265], [0.468, 4.804, 8.131], [1.347, 3.769, 1.337], [10.366, 4.392, 10.88], [9.881, 8.855, 6.276], [6.83, 4.493, 4.68], [6.146, 9.013, 3.103], [5.04, 4.599, 6.312], [9.931, 3.692, 2.219], [6.904, 0.515, 2.523], [7.481, 7.758, 10.757], [4.156, 8.562, 8.153], [2.084, 8.735, 3.498], [4.781, 1.474, 2.853], [0.89, 2.11, 6.704], [0.359, 2.25, 3.851], [6.759, 6.93, 2.159], [9.764, 8.25, 0.19], [1.368, 9.017, 9.817], [9.6, 6.648, 6.973], [3.276, 10.269, 1.923], [0.234, 1.793, 9.25], [6.409, 1.423, 4.633], [4.603, 7.243, 3.116], [10.669, 10.752, 7.536], [1.355, 5.591, 6.122], [3.056, 10.394, 6.615], [7.436, 0.877, 6.696], [4.616, 4.528, 3.995], [10.661, 1.967, 0.614], [3.462, 7.905, 5.717], [6.011, 7.172, 8.514], [8.091, 9.507, 1.319], [5.359, 10.843, 6.157], [8.966, 3.456, 4.634], [4.889, 3.894, 8.889], [2.418, 3.793, 4.803], [0.203, 7.167, 9.037], [3.802, 1.651, 6.209], [10.082, 0.382, 3.03], [1.607, 8.333, 7.53], [2.759, 1.872, 0.972], [2.516, 5.805, 4.0], [5.117, 0.344, 0.062], [5.585, 5.831, 10.93], [8.149, 5.368, 0.546], [8.44, 9.863, 3.949]], "P": [[8.875, 4.604, 10.403], [1.952, 9.923, 2.555], [10.871, 3.398, 1.043]], "Si": [[3.061, 8.801, 6.978], [7.399, 9.947, 2.695], [10.35, 6.047, 8.249], [10.328, 3.542, 3.832], [10.795, 1.424, 7.704], [6.853, 6.453, 0.637], [4.243, 4.707, 7.713]]}}, "structure_relaxed_by_dft": {"cubic_cell_side_angstrom": 11.027, "positions_angstrom": {"Al": [[4.15, 0.845, 1.367], [2.43, 2.663, 6.27], [7.105, 8.56, 9.143], [3.211, 7.587, 4.07], [0.129, 9.504, 0.011], [5.024, 4.275, 10.669]], "B": [[4.044, 0.317, 6.354], [5.98, 1.145, 3.365], [7.839, 3.731, 5.298], [8.591, 8.61, 0.518], [6.278, 0.176, 10.359], [1.1, 8.297, 8.865], [1.421, 5.116, 4.854], [1.497, 4.924, 7.296], [7.145, 2.492, 10.617], [5.813, 7.728, 2.823], [5.551, 4.52, 5.09], [9.338, 8.08, 7.228], [9.567, 10.723, 4.135], [10.794, 1.186, 10.428], [2.692, 3.221, 0.857], [8.18, 2.015, 6.941], [4.777, 7.403, 8.276], [0.322, 0.919, 3.459], [3.319, 4.7, 4.241], [6.387, 0.747, 5.862], [10.289, 10.239, 6.469]], "O": [[8.521, 8.515, 8.182], [0.923, 9.758, 1.534], [3.961, 6.28, 8.066], [7.239, 1.232, 10.195], [3.507, 4.175, 0.455], [8.369, 3.282, 10.227], [6.578, 10.065, 9.71], [10.165, 11.011, 5.335], [9.389, 2.056, 7.529], [9.177, 5.459, 9.242], [7.633, 3.218, 6.529], [2.683, 4.113, 7.45], [10.399, 10.983, 10.578], [1.521, 0.235, 3.419], [0.237, 4.824, 4.214], [6.211, 3.152, 0.244], [0.497, 4.891, 8.206], [1.376, 3.79, 1.324], [10.443, 4.425, 10.995], [9.982, 8.927, 6.372], [6.861, 4.481, 4.708], [6.209, 8.991, 3.187], [5.094, 4.56, 6.374], [10.051, 3.696, 2.235], [6.88, 0.431, 2.576], [7.571, 7.812, 10.836], [4.188, 8.628, 8.124], [2.121, 8.802, 3.446], [4.822, 1.536, 2.849], [0.878, 2.183, 6.77], [0.334, 2.22, 3.882], [6.752, 6.944, 2.129], [9.846, 8.371, 0.226], [1.349, 9.128, 9.874], [9.673, 6.712, 7.07], [3.328, 10.395, 1.954], [0.202, 1.824, 9.308], [6.418, 1.412, 4.668], [4.603, 7.272, 3.125], [10.798, 10.856, 7.573], [1.341, 5.612, 6.153], [3.044, 10.442, 6.609], [7.455, 0.877, 6.735], [4.628, 4.576, 4.064], [10.77, 2.001, 0.602], [3.407, 7.949, 5.712], [6.07, 7.297, 8.578], [8.118, 9.522, 1.389], [5.354, 10.937, 6.209], [9.014, 3.455, 4.619], [4.875, 3.925, 8.964], [2.43, 3.815, 4.847], [0.191, 7.255, 9.121], [3.766, 1.646, 6.258], [10.167, 0.324, 3.07], [1.624, 8.38, 7.602], [2.811, 1.906, 0.945], [2.512, 5.838, 4.031], [5.185, 0.375, 0.089], [5.677, 5.867, 10.929], [8.228, 5.425, 0.546], [8.482, 9.934, 4.006]], "P": [[8.961, 4.641, 10.497], [1.997, 10.019, 2.544], [10.979, 3.42, 1.052]], "Si": [[3.053, 8.852, 6.984], [7.425, 9.963, 2.763], [10.437, 6.114, 8.342], [10.4, 3.53, 3.858], [10.868, 1.454, 7.753], [6.916, 6.498, 0.605], [4.278, 4.737, 7.757]]}}, "run_times": ["melt and quench on the learned potential PET-MAD-S 1.6 (with VASP's single points, to correct its pressure), 6 runs (98 to 101 atoms): 3,365 to 6,666 s each on 4 vCPUs (AMD EPYC, Intel Xeon).", "r²SCAN+rVV10 relaxation in VASP, 6 runs (98 to 101 atoms): 336 to 2,295 s each on 16 vCPUs (AMD EPYC, Intel Xeon).", "r²SCAN response to a field in VASP, 4 runs (98 to 101 atoms): 1,276 to 1,841 s each on 16 vCPUs (AMD EPYC).", "r²SCAN+rVV10 force constants in VASP, 4 runs (98 to 101 atoms): 421 to 746 s each on 16 vCPUs (AMD EPYC, Intel Xeon).", "r²SCAN+rVV10 elastic constants in VASP, 6 runs (98 to 101 atoms): 713 to 2,201 s each on 16 vCPUs (AMD EPYC).", "HSE06 levels in VASP, 4 runs (98 to 101 atoms): 115 to 181 s each on 16 vCPUs (AMD EPYC, Intel Xeon).", "r²SCAN optical spectrum in VASP, 4 runs (98 to 101 atoms): 588 to 1,001 s each on 16 vCPUs (AMD EPYC).", "r²SCAN response to a field in VASP (again, by damped steps, as the Born charges had missed their sum rule), 2 runs (98 to 101 atoms): 1,782 to 2,513 s each on 16 vCPUs (AMD EPYC)."]}